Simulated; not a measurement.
{"material": "monolayer HfS₂ on Os(10-10)", "family": "contacts to monolayer semiconductors", "design": {"channel": "HfS2", "contact": "Os", "face": "(10-10)"}, "system": "monolayer HfS₂ on Os(10-10)", "channel": "HfS₂", "contact": "Os", "contact_structure": "hcp", "contact_face": "(10-10)", "method": "One unstrained sheet on a slab of the contact, relaxed in r²SCAN+rVV10 by our DFT code, with 0.1 eV of Gaussian smearing, from a structure that the learned potential PET-MAD had chosen and relaxed. The free sheet's HSE06 band edges, with spin–orbit shifts from r²SCAN in VASP, are placed by the electrostatic potential at the sheet's innermost atoms. The values are the cells' weighted mean.", "check_against_measurements": {"summary": "Against published spectra of 18 monolayers on clean conductors (such as those of Bruix et al.), hole barriers were 0.20 eV off (root mean square, and 0.64 at worst), and the change from one channel to another 0.13 eV off, while three monolayer transistors' electron barriers (Xing et al. and Liu et al.) were 0.16 to 0.63 eV under the calculated ones. The change from one contact to another is much less sure: in those spectra it was 0.23 eV off, no better than predicting no change (0.20), and in devices, mostly of thicker flakes that were calculated as one sheet, it was 0.34 eV off against 0.42, a gain that rests on one laboratory's series, with only 5 of 14 large calculated changes measured at half their size or more. One more measured contact gave no result, as its relaxation didn't settle. A later comparison, with one spectrum each of MoSSe, WSSe, PtTe₂, phosphorene, arsenene and PbI₂ (such as that of Sakano et al.), was worse: their hole barriers were 0.38 eV off (0.73 for phosphorene), and a change of channel 0.41 eV, against 0.73 for predicting none. Beyond those, only the dichalcogenides of Mo and W, PtSe₂, InSe and GaSe were compared. The other properties, the metallic compounds and most of the other contacts weren't.", "properties": {"electron barrier": {"bar": "missed, with an error of 0.23 eV in a change of contact in spectra, against 0.20 for predicting no change, though it met the bar in devices and, over all the spectra, for a change of channel", "least_change_taken_as_resolved": "0.45 eV"}, "hole barrier": {"bar": "missed, with an error of 0.23 eV in a change of contact in spectra, against 0.20 for predicting no change, though it met the bar in devices and, over all the spectra, for a change of channel", "least_change_taken_as_resolved": "0.45 eV"}}, "failed": {"a barrier's change between two contacts, against spectra": "an error in a change of 0.23 eV, against a bar of 0.40 and 0.20 for predicting no change, though it beat that against devices"}}, "limits": "This is an ideal, clean and static contact to an undoped sheet, unlike a metal that is evaporated straight onto one. The free sheet's edges are moved rigidly, which leaves out the contact's screening of the gap and the mixing of their states. Barriers read from transistors can be far lower. Only pure Fe, Co and Ni have spin, and no charge density wave is looked for, though a contact's free top layer can relax into one. The sheet can shift one thin slab's work function by up to about 0.3 eV.", "caution": "Some of these results are doubtful; see the notes after them.", "definitions": "The electron barrier is the sheet's conduction edge less the Fermi level, and the hole barrier the Fermi level less its valence edge. The spacing is between the two facing planes of atoms. The work of separation parts the two without letting either relax.", "free_sheet": {"structure": "1T", "lattice_A": [3.633, 3.633], "ionisation_energy_eV": 6.946, "electron_affinity_eV": 4.893}, "values": {"electron_barrier_eV": 0.56, "hole_barrier_eV": 1.493, "work_function_of_slab_underside_eV": 5.206, "vacuum_level_change_on_adding_sheet_eV": -0.119, "rigid_work_of_separation_J_per_m2": 1.822, "spacing_between_outer_planes_A": 2.044}, "cells": [{"contact_thickness": "8 planes", "contact_strains": [-0.0023, -0.0262], "area_A2": 137.18, "weight": 0.5, "values": {"electron_barrier_eV": 0.565, "hole_barrier_eV": 1.488, "work_function_of_slab_underside_eV": 5.22, "vacuum_level_change_on_adding_sheet_eV": -0.124, "rigid_work_of_separation_J_per_m2": 1.833, "spacing_between_outer_planes_A": 2.049}, "largest_force_eV_per_A": 0.071, "structure_from_learned_potential": {"cell_A": [[-5.45, -9.439, 0.0], [10.9, -6.293, 0.0], [0.0, 0.0, 27.035]], "symbols": ["Hf", "S", "S", "Hf", "S", "S", "Hf", "S", "S", "Hf", "S", "S", "Hf", "S", "S", "Hf", "S", "S", "Hf", "S", "S", "Hf", "S", "S", "Hf", "S", "S", "Hf", "S", "S", "Hf", "S", "S", "Hf", "S", "S", "Os", "Os", "Os", "Os", "Os", "Os", "Os", "Os", "Os", "Os", "Os", "Os", "Os", "Os", "Os", "Os", "Os", "Os", "Os", "Os", "Os", "Os", "Os", "Os", "Os", "Os", "Os", "Os", "Os", "Os", "Os", "Os", "Os", "Os", "Os", "Os", "Os", "Os", "Os", "Os", "Os", "Os", "Os", "Os", "Os", "Os", "Os", "Os", "Os", "Os", "Os", "Os", "Os", "Os", "Os", "Os", "Os", "Os", "Os", "Os", "Os", "Os", "Os", "Os", "Os", "Os", "Os", "Os", "Os", "Os", "Os", "Os", "Os", "Os", "Os", "Os", "Os", "Os", "Os", "Os", "Os", "Os", "Os", "Os", "Os", "Os", "Os", "Os", "Os", "Os", "Os", "Os", "Os", "Os", "Os", "Os"], "positions_A": [[-1.574, -10.109, 18.629], [-1.394, -7.919, 19.805], [0.251, -9.271, 17.011], [-3.347, -7.012, 18.494], [-3.341, -4.939, 20.032], [-1.749, -5.742, 16.923], [4.022, -13.337, 18.543], [3.91, -11.201, 19.914], [5.765, -12.304, 16.996], [2.143, -10.193, 18.418], [1.974, -8.01, 19.673], [4.025, -9.075, 17.064], [0.214, -6.929, 18.006], [0.4, -4.958, 19.628], [2.236, -6.012, 16.726], [-1.576, -3.813, 18.618], [-1.486, -1.724, 20.035], [0.009, -2.702, 16.924], [5.798, -10.176, 18.589], [5.726, -8.03, 19.988], [7.512, -9.061, 17.141], [3.937, -6.996, 18.559], [3.837, -4.79, 19.674], [5.78, -6.035, 17.065], [2.014, -3.806, 18.015], [2.069, -1.917, 19.809], [4.059, -2.669, 17.01], [0.307, -0.682, 18.496], [0.335, 1.376, 19.998], [2.137, 0.332, 17.076], [7.622, -7.018, 18.589], [7.565, -4.87, 19.912], [9.447, -5.925, 16.996], [5.81, -3.844, 18.414], [5.802, -1.781, 19.89], [7.712, -2.879, 16.895], [3.148, -11.28, 14.758], [-0.453, -9.163, 14.798], [-4.143, -7.024, 14.911], [4.536, -8.937, 14.783], [0.909, -6.819, 14.878], [-2.669, -4.761, 14.835], [5.92, -6.541, 14.783], [2.273, -4.459, 14.88], [-1.299, -2.389, 14.835], [7.252, -4.167, 14.757], [3.62, -2.108, 14.797], [-0.075, 0.019, 14.914], [0.665, -11.395, 14.008], [-2.978, -9.293, 14.052], [4.317, -13.505, 14.017], [2.043, -9.03, 14.017], [-1.597, -6.977, 14.021], [5.693, -11.126, 14.025], [3.414, -6.689, 14.011], [-0.196, -4.606, 14.014], [7.058, -8.794, 14.043], [4.754, -4.332, 14.016], [1.157, -2.208, 14.021], [8.397, -6.445, 14.025], [2.498, -12.455, 12.468], [-1.135, -10.357, 12.468], [-4.769, -8.26, 12.468], [3.86, -10.095, 12.468], [0.227, -7.997, 12.468], [-3.406, -5.9, 12.468], [5.223, -7.735, 12.468], [1.59, -5.637, 12.468], [-2.044, -3.54, 12.468], [6.585, -5.375, 12.468], [2.952, -3.278, 12.468], [-0.681, -1.18, 12.468], [5.45, -3.146, 11.68], [1.817, -1.049, 11.68], [9.083, -5.244, 11.68], [1.362, -10.226, 11.68], [-2.271, -8.128, 11.68], [4.996, -12.324, 11.68], [2.725, -7.866, 11.68], [-0.908, -5.768, 11.68], [6.358, -9.964, 11.68], [4.087, -5.506, 11.68], [0.454, -3.409, 11.68], [7.721, -7.604, 11.68], [1.817, -13.635, 10.064], [-1.817, -11.537, 10.064], [-5.45, -9.439, 10.064], [3.179, -11.275, 10.064], [-0.454, -9.177, 10.064], [-4.087, -7.08, 10.064], [4.542, -8.915, 10.064], [0.908, -6.817, 10.064], [-2.725, -4.72, 10.064], [5.904, -6.555, 10.064], [2.271, -4.458, 10.064], [-1.362, -2.36, 10.064], [4.769, -4.326, 9.261], [1.135, -2.229, 9.261], [8.402, -6.424, 9.261], [0.681, -11.406, 9.261], [-2.952, -9.308, 9.261], [4.314, -13.504, 9.261], [2.044, -9.046, 9.261], [-1.59, -6.948, 9.261], [5.677, -11.144, 9.261], [3.406, -6.686, 9.261], [-0.227, -4.589, 9.261], [7.039, -8.784, 9.261], [6.585, -5.375, 7.691], [2.952, -3.278, 7.691], [-0.681, -1.18, 7.691], [2.498, -12.455, 7.691], [-1.135, -10.357, 7.691], [-4.769, -8.26, 7.691], [3.86, -10.095, 7.691], [0.227, -7.997, 7.691], [-3.406, -5.9, 7.691], [5.223, -7.735, 7.691], [1.59, -5.637, 7.691], [-2.044, -3.54, 7.691], [4.087, -5.506, 7.0], [0.454, -3.409, 7.0], [7.721, -7.604, 7.0], [5.45, -3.146, 7.0], [1.817, -1.049, 7.0], [9.083, -5.244, 7.0], [1.362, -10.226, 7.0], [-2.271, -8.128, 7.0], [4.996, -12.324, 7.0], [2.725, -7.866, 7.0], [-0.908, -5.768, 7.0], [6.358, -9.964, 7.0]]}, "structure_after_dft": {"cell_A": [[-5.45, -9.439, 0.0], [10.9, -6.293, 0.0], [0.0, 0.0, 27.035]], "symbols": ["Hf", "S", "S", "Hf", "S", "S", "Hf", "S", "S", "Hf", "S", "S", "Hf", "S", "S", "Hf", "S", "S", "Hf", "S", "S", "Hf", "S", "S", "Hf", "S", "S", "Hf", "S", "S", "Hf", "S", "S", "Hf", "S", "S", "Os", "Os", "Os", "Os", "Os", "Os", "Os", "Os", "Os", "Os", "Os", "Os", "Os", "Os", "Os", "Os", "Os", "Os", "Os", "Os", "Os", "Os", "Os", "Os", "Os", "Os", "Os", "Os", "Os", "Os", "Os", "Os", "Os", "Os", "Os", "Os", "Os", "Os", "Os", "Os", "Os", "Os", "Os", "Os", "Os", "Os", "Os", "Os", "Os", "Os", "Os", "Os", "Os", "Os", "Os", "Os", "Os", "Os", "Os", "Os", "Os", "Os", "Os", "Os", "Os", "Os", "Os", "Os", "Os", "Os", "Os", "Os", "Os", "Os", "Os", "Os", "Os", "Os", "Os", "Os", "Os", "Os", "Os", "Os", "Os", "Os", "Os", "Os", "Os", "Os", "Os", "Os", "Os", "Os", "Os", "Os"], "positions_A": [[-1.425, -10.191, 17.62], [-1.329, -8.203, 19.256], [0.804, -9.329, 16.769], [-3.278, -7.067, 18.316], [-3.223, -5.101, 20.03], [-1.764, -5.63, 16.89], [4.107, -13.384, 18.646], [3.979, -11.255, 20.001], [5.741, -12.23, 17.063], [2.24, -10.216, 18.51], [2.005, -8.013, 19.606], [4.212, -9.15, 17.127], [0.261, -7.018, 17.65], [0.58, -5.061, 19.33], [2.526, -6.174, 16.581], [-1.465, -3.874, 18.727], [-1.282, -1.738, 20.03], [-0.091, -2.738, 16.888], [5.905, -10.194, 18.729], [5.776, -8.054, 20.101], [7.599, -9.106, 17.265], [4.022, -7.041, 18.587], [3.856, -4.81, 19.612], [5.942, -6.15, 17.126], [2.115, -3.796, 17.664], [2.349, -1.825, 19.261], [4.388, -3.116, 16.771], [0.393, -0.707, 18.314], [0.506, 1.28, 19.906], [1.864, 0.496, 16.553], [7.693, -7.096, 18.728], [7.649, -4.898, 20.001], [9.374, -5.936, 17.062], [5.879, -3.911, 18.511], [5.695, -1.714, 19.618], [7.848, -2.958, 16.924], [3.155, -11.299, 14.765], [-0.466, -9.156, 14.896], [-4.144, -7.005, 14.995], [4.541, -8.945, 14.822], [0.892, -6.815, 14.892], [-2.677, -4.744, 14.842], [5.931, -6.54, 14.823], [2.26, -4.445, 14.888], [-1.316, -2.392, 14.846], [7.276, -4.162, 14.765], [3.609, -2.099, 14.895], [-0.093, 0.011, 14.998], [0.658, -11.392, 14.034], [-2.993, -9.286, 14.118], [4.337, -13.517, 14.048], [2.041, -9.042, 14.058], [-1.597, -6.968, 14.06], [5.7, -11.137, 14.068], [3.412, -6.69, 14.068], [-0.204, -4.603, 14.051], [7.053, -8.792, 14.086], [4.764, -4.327, 14.058], [1.148, -2.212, 14.06], [8.408, -6.448, 14.068], [2.498, -12.455, 12.51], [-1.135, -10.357, 12.51], [-4.769, -8.26, 12.51], [3.86, -10.095, 12.51], [0.227, -7.997, 12.51], [-3.406, -5.9, 12.51], [5.223, -7.735, 12.51], [1.59, -5.637, 12.51], [-2.044, -3.54, 12.51], [6.585, -5.375, 12.51], [2.952, -3.278, 12.51], [-0.681, -1.18, 12.51], [5.45, -3.146, 11.729], [1.817, -1.049, 11.729], [9.083, -5.244, 11.729], [1.362, -10.226, 11.729], [-2.271, -8.128, 11.729], [4.996, -12.324, 11.729], [2.725, -7.866, 11.729], [-0.908, -5.768, 11.729], [6.358, -9.964, 11.729], [4.087, -5.506, 11.729], [0.454, -3.409, 11.729], [7.721, -7.604, 11.729], [1.817, -13.635, 10.108], [-1.817, -11.537, 10.108], [-5.45, -9.439, 10.108], [3.179, -11.275, 10.108], [-0.454, -9.177, 10.108], [-4.087, -7.08, 10.108], [4.542, -8.915, 10.108], [0.908, -6.817, 10.108], [-2.725, -4.72, 10.108], [5.904, -6.555, 10.108], [2.271, -4.458, 10.108], [-1.362, -2.36, 10.108], [4.769, -4.326, 9.303], [1.135, -2.229, 9.303], [8.402, -6.424, 9.303], [0.681, -11.406, 9.303], [-2.952, -9.308, 9.303], [4.314, -13.504, 9.303], [2.044, -9.046, 9.303], [-1.59, -6.948, 9.303], [5.677, -11.144, 9.303], [3.406, -6.686, 9.303], [-0.227, -4.589, 9.303], [7.039, -8.784, 9.303], [6.585, -5.375, 7.726], [2.952, -3.278, 7.726], [-0.681, -1.18, 7.726], [2.498, -12.455, 7.726], [-1.135, -10.357, 7.726], [-4.769, -8.26, 7.726], [3.86, -10.095, 7.726], [0.227, -7.997, 7.726], [-3.406, -5.9, 7.726], [5.223, -7.735, 7.726], [1.59, -5.637, 7.726], [-2.044, -3.54, 7.726], [4.087, -5.506, 7.019], [0.454, -3.409, 7.019], [7.721, -7.604, 7.019], [5.45, -3.146, 7.019], [1.817, -1.049, 7.019], [9.083, -5.244, 7.019], [1.362, -10.226, 7.019], [-2.271, -8.128, 7.019], [4.996, -12.324, 7.019], [2.725, -7.866, 7.019], [-0.908, -5.768, 7.019], [6.358, -9.964, 7.019]]}}, {"contact_thickness": "10 planes", "contact_strains": [-0.0023, -0.0262], "area_A2": 137.18, "weight": 0.5, "values": {"electron_barrier_eV": 0.555, "hole_barrier_eV": 1.498, "work_function_of_slab_underside_eV": 5.193, "vacuum_level_change_on_adding_sheet_eV": -0.114, "rigid_work_of_separation_J_per_m2": 1.811, "spacing_between_outer_planes_A": 2.038}, "largest_force_eV_per_A": 0.028, "structure_from_learned_potential": {"cell_A": [[-5.45, -9.439, 0.0], [10.9, -6.293, 0.0], [0.0, 0.0, 29.43]], "symbols": ["Hf", "S", "S", "Hf", "S", "S", "Hf", "S", "S", "Hf", "S", "S", "Hf", "S", "S", "Hf", "S", "S", "Hf", "S", "S", "Hf", "S", "S", "Hf", "S", "S", "Hf", "S", "S", "Hf", "S", "S", "Hf", "S", "S", "Os", "Os", "Os", "Os", "Os", "Os", "Os", "Os", "Os", "Os", "Os", "Os", "Os", "Os", "Os", "Os", "Os", "Os", "Os", "Os", "Os", "Os", "Os", "Os", "Os", "Os", "Os", "Os", "Os", "Os", "Os", "Os", "Os", "Os", "Os", "Os", "Os", "Os", "Os", "Os", "Os", "Os", "Os", "Os", "Os", "Os", "Os", "Os", "Os", "Os", "Os", "Os", "Os", "Os", "Os", "Os", "Os", "Os", "Os", "Os", "Os", "Os", "Os", "Os", "Os", "Os", "Os", "Os", "Os", "Os", "Os", "Os", "Os", "Os", "Os", "Os", "Os", "Os", "Os", "Os", "Os", "Os", "Os", "Os", "Os", "Os", "Os", "Os", "Os", "Os", "Os", "Os", "Os", "Os", "Os", "Os", "Os", "Os", "Os", "Os", "Os", "Os", "Os", "Os", "Os", "Os", "Os", "Os", "Os", "Os", "Os", "Os", "Os", "Os", "Os", "Os", "Os", "Os", "Os", "Os"], "positions_A": [[-1.573, -10.11, 21.036], [-1.396, -7.918, 22.209], [0.245, -9.268, 19.409], [-3.347, -7.012, 20.894], [-3.342, -4.937, 22.428], [-1.747, -5.745, 19.321], [4.022, -13.337, 20.935], [3.909, -11.201, 22.306], [5.767, -12.305, 19.39], [2.142, -10.192, 20.81], [1.975, -8.012, 22.071], [4.024, -9.073, 19.46], [0.214, -6.928, 20.411], [0.398, -4.957, 22.032], [2.23, -6.009, 19.125], [-1.575, -3.813, 21.013], [-1.489, -1.724, 22.43], [0.013, -2.702, 19.321], [5.799, -10.176, 20.983], [5.725, -8.029, 22.381], [7.513, -9.062, 19.535], [3.934, -6.995, 20.954], [3.839, -4.79, 22.073], [5.778, -6.035, 19.46], [2.013, -3.806, 20.422], [2.068, -1.916, 22.214], [4.052, -2.666, 19.409], [0.307, -0.682, 20.896], [0.332, 1.378, 22.394], [2.14, 0.33, 19.48], [7.622, -7.019, 20.982], [7.564, -4.87, 22.304], [9.449, -5.926, 19.391], [5.809, -3.844, 20.806], [5.806, -1.783, 22.287], [7.71, -2.878, 19.288], [3.147, -11.28, 17.155], [-0.453, -9.163, 17.193], [-4.142, -7.024, 17.306], [4.536, -8.937, 17.179], [0.909, -6.819, 17.273], [-2.669, -4.761, 17.231], [5.92, -6.541, 17.178], [2.273, -4.459, 17.275], [-1.299, -2.388, 17.231], [7.252, -4.166, 17.154], [3.62, -2.107, 17.193], [-0.075, 0.019, 17.309], [0.664, -11.394, 16.403], [-2.978, -9.293, 16.447], [4.317, -13.504, 16.412], [2.043, -9.03, 16.412], [-1.597, -6.977, 16.416], [5.693, -11.126, 16.42], [3.414, -6.689, 16.405], [-0.196, -4.606, 16.408], [7.058, -8.794, 16.437], [4.754, -4.332, 16.411], [1.157, -2.208, 16.416], [8.397, -6.445, 16.42], [2.498, -12.455, 14.866], [-1.135, -10.357, 14.866], [-4.769, -8.26, 14.866], [3.86, -10.095, 14.866], [0.227, -7.997, 14.866], [-3.406, -5.9, 14.866], [5.223, -7.735, 14.866], [1.59, -5.637, 14.866], [-2.044, -3.54, 14.866], [6.585, -5.375, 14.866], [2.952, -3.278, 14.866], [-0.681, -1.18, 14.866], [5.45, -3.146, 14.073], [1.817, -1.049, 14.073], [9.083, -5.244, 14.073], [1.362, -10.226, 14.073], [-2.271, -8.128, 14.073], [4.996, -12.324, 14.073], [2.725, -7.866, 14.073], [-0.908, -5.768, 14.073], [6.358, -9.964, 14.073], [4.087, -5.506, 14.073], [0.454, -3.409, 14.073], [7.721, -7.604, 14.073], [1.817, -13.635, 12.469], [-1.817, -11.537, 12.469], [-5.45, -9.439, 12.469], [3.179, -11.275, 12.469], [-0.454, -9.177, 12.469], [-4.087, -7.08, 12.469], [4.542, -8.915, 12.469], [0.908, -6.817, 12.469], [-2.725, -4.72, 12.469], [5.904, -6.555, 12.469], [2.271, -4.458, 12.469], [-1.362, -2.36, 12.469], [4.769, -4.326, 11.672], [1.135, -2.229, 11.672], [8.402, -6.424, 11.672], [0.681, -11.406, 11.672], [-2.952, -9.308, 11.672], [4.314, -13.504, 11.672], [2.044, -9.046, 11.672], [-1.59, -6.948, 11.672], [5.677, -11.144, 11.672], [3.406, -6.686, 11.672], [-0.227, -4.589, 11.672], [7.039, -8.784, 11.672], [6.585, -5.375, 10.064], [2.952, -3.278, 10.064], [-0.681, -1.18, 10.064], [2.498, -12.455, 10.064], [-1.135, -10.357, 10.064], [-4.769, -8.26, 10.064], [3.86, -10.095, 10.064], [0.227, -7.997, 10.064], [-3.406, -5.9, 10.064], [5.223, -7.735, 10.064], [1.59, -5.637, 10.064], [-2.044, -3.54, 10.064], [4.087, -5.506, 9.261], [0.454, -3.409, 9.261], [7.721, -7.604, 9.261], [5.45, -3.146, 9.261], [1.817, -1.049, 9.261], [9.083, -5.244, 9.261], [1.362, -10.226, 9.261], [-2.271, -8.128, 9.261], [4.996, -12.324, 9.261], [2.725, -7.866, 9.261], [-0.908, -5.768, 9.261], [6.358, -9.964, 9.261], [5.904, -6.555, 7.692], [2.271, -4.458, 7.692], [-1.362, -2.36, 7.692], [1.817, -13.635, 7.692], [-1.817, -11.537, 7.692], [-5.45, -9.439, 7.692], [3.179, -11.275, 7.692], [-0.454, -9.177, 7.692], [-4.087, -7.08, 7.692], [4.542, -8.915, 7.692], [0.908, -6.817, 7.692], [-2.725, -4.72, 7.692], [3.406, -6.686, 7.0], [-0.227, -4.589, 7.0], [7.039, -8.784, 7.0], [4.769, -4.326, 7.0], [1.135, -2.229, 7.0], [8.402, -6.424, 7.0], [0.681, -11.406, 7.0], [-2.952, -9.308, 7.0], [4.314, -13.504, 7.0], [2.044, -9.046, 7.0], [-1.59, -6.948, 7.0], [5.677, -11.144, 7.0]]}, "structure_after_dft": {"cell_A": [[-5.45, -9.439, 0.0], [10.9, -6.293, 0.0], [0.0, 0.0, 29.43]], "symbols": ["Hf", "S", "S", "Hf", "S", "S", "Hf", "S", "S", "Hf", "S", "S", "Hf", "S", "S", "Hf", "S", "S", "Hf", "S", "S", "Hf", "S", "S", "Hf", "S", "S", "Hf", "S", "S", "Hf", "S", "S", "Hf", "S", "S", "Os", "Os", "Os", "Os", "Os", "Os", "Os", "Os", "Os", "Os", "Os", "Os", "Os", "Os", "Os", "Os", "Os", "Os", "Os", "Os", "Os", "Os", "Os", "Os", "Os", "Os", "Os", "Os", "Os", "Os", "Os", "Os", "Os", "Os", "Os", "Os", "Os", "Os", "Os", "Os", "Os", "Os", "Os", "Os", "Os", "Os", "Os", "Os", "Os", "Os", "Os", "Os", "Os", "Os", "Os", "Os", "Os", "Os", "Os", "Os", "Os", "Os", "Os", "Os", "Os", "Os", "Os", "Os", "Os", "Os", "Os", "Os", "Os", "Os", "Os", "Os", "Os", "Os", "Os", "Os", "Os", "Os", "Os", "Os", "Os", "Os", "Os", "Os", "Os", "Os", "Os", "Os", "Os", "Os", "Os", "Os", "Os", "Os", "Os", "Os", "Os", "Os", "Os", "Os", "Os", "Os", "Os", "Os", "Os", "Os", "Os", "Os", "Os", "Os", "Os", "Os", "Os", "Os", "Os", "Os"], "positions_A": [[-1.392, -10.209, 19.991], [-1.313, -8.217, 21.634], [0.838, -9.333, 19.126], [-3.26, -7.073, 20.706], [-3.205, -5.104, 22.406], [-1.754, -5.647, 19.262], [4.123, -13.393, 21.035], [3.994, -11.261, 22.382], [5.756, -12.243, 19.453], [2.254, -10.224, 20.884], [2.018, -8.022, 21.984], [4.224, -9.159, 19.505], [0.273, -7.032, 20.031], [0.599, -5.065, 21.702], [2.538, -6.185, 18.949], [-1.445, -3.885, 21.094], [-1.27, -1.752, 22.406], [-0.073, -2.737, 19.262], [5.914, -10.199, 21.109], [5.79, -8.063, 22.477], [7.614, -9.115, 19.637], [4.029, -7.046, 20.959], [3.868, -4.816, 21.984], [5.956, -6.158, 19.505], [2.139, -3.8, 20.03], [2.372, -1.834, 21.635], [4.415, -3.138, 19.126], [0.407, -0.72, 20.706], [0.524, 1.271, 22.294], [1.872, 0.492, 18.931], [7.702, -7.102, 21.109], [7.662, -4.908, 22.382], [9.392, -5.943, 19.454], [5.894, -3.919, 20.885], [5.703, -1.719, 21.987], [7.863, -2.966, 19.304], [3.158, -11.3, 17.157], [-0.465, -9.155, 17.279], [-4.151, -7.007, 17.378], [4.544, -8.95, 17.212], [0.89, -6.809, 17.268], [-2.682, -4.741, 17.233], [5.936, -6.54, 17.212], [2.255, -4.446, 17.268], [-1.323, -2.387, 17.234], [7.278, -4.164, 17.157], [3.608, -2.099, 17.279], [-0.094, 0.019, 17.379], [0.66, -11.393, 16.418], [-2.996, -9.283, 16.512], [4.335, -13.515, 16.432], [2.046, -9.045, 16.445], [-1.598, -6.967, 16.446], [5.698, -11.138, 16.449], [3.418, -6.693, 16.455], [-0.205, -4.601, 16.434], [7.055, -8.793, 16.465], [4.769, -4.329, 16.445], [1.147, -2.212, 16.446], [8.408, -6.445, 16.449], [2.498, -12.455, 14.892], [-1.135, -10.357, 14.892], [-4.769, -8.26, 14.892], [3.86, -10.095, 14.892], [0.227, -7.997, 14.892], [-3.406, -5.9, 14.892], [5.223, -7.735, 14.892], [1.59, -5.637, 14.892], [-2.044, -3.54, 14.892], [6.585, -5.375, 14.892], [2.952, -3.278, 14.892], [-0.681, -1.18, 14.892], [5.45, -3.146, 14.117], [1.817, -1.049, 14.117], [9.083, -5.244, 14.117], [1.362, -10.226, 14.117], [-2.271, -8.128, 14.117], [4.996, -12.324, 14.117], [2.725, -7.866, 14.117], [-0.908, -5.768, 14.117], [6.358, -9.964, 14.117], [4.087, -5.506, 14.117], [0.454, -3.409, 14.117], [7.721, -7.604, 14.117], [1.817, -13.635, 12.512], [-1.817, -11.537, 12.512], [-5.45, -9.439, 12.512], [3.179, -11.275, 12.512], [-0.454, -9.177, 12.512], [-4.087, -7.08, 12.512], [4.542, -8.915, 12.512], [0.908, -6.817, 12.512], [-2.725, -4.72, 12.512], [5.904, -6.555, 12.512], [2.271, -4.458, 12.512], [-1.362, -2.36, 12.512], [4.769, -4.326, 11.705], [1.135, -2.229, 11.705], [8.402, -6.424, 11.705], [0.681, -11.406, 11.705], [-2.952, -9.308, 11.705], [4.314, -13.504, 11.705], [2.044, -9.046, 11.705], [-1.59, -6.948, 11.705], [5.677, -11.144, 11.705], [3.406, -6.686, 11.705], [-0.227, -4.589, 11.705], [7.039, -8.784, 11.705], [6.585, -5.375, 10.109], [2.952, -3.278, 10.109], [-0.681, -1.18, 10.109], [2.498, -12.455, 10.109], [-1.135, -10.357, 10.109], [-4.769, -8.26, 10.109], [3.86, -10.095, 10.109], [0.227, -7.997, 10.109], [-3.406, -5.9, 10.109], [5.223, -7.735, 10.109], [1.59, -5.637, 10.109], [-2.044, -3.54, 10.109], [4.087, -5.506, 9.318], [0.454, -3.409, 9.318], [7.721, -7.604, 9.318], [5.45, -3.146, 9.318], [1.817, -1.049, 9.318], [9.083, -5.244, 9.318], [1.362, -10.226, 9.318], [-2.271, -8.128, 9.318], [4.996, -12.324, 9.318], [2.725, -7.866, 9.318], [-0.908, -5.768, 9.318], [6.358, -9.964, 9.318], [5.904, -6.555, 7.733], [2.271, -4.458, 7.733], [-1.362, -2.36, 7.733], [1.817, -13.635, 7.733], [-1.817, -11.537, 7.733], [-5.45, -9.439, 7.733], [3.179, -11.275, 7.733], [-0.454, -9.177, 7.733], [-4.087, -7.08, 7.733], [4.542, -8.915, 7.733], [0.908, -6.817, 7.733], [-2.725, -4.72, 7.733], [3.406, -6.686, 7.022], [-0.227, -4.589, 7.022], [7.039, -8.784, 7.022], [4.769, -4.326, 7.022], [1.135, -2.229, 7.022], [8.402, -6.424, 7.022], [0.681, -11.406, 7.022], [-2.952, -9.308, 7.022], [4.314, -13.504, 7.022], [2.044, -9.046, 7.022], [-1.59, -6.948, 7.022], [5.677, -11.144, 7.022]]}}], "notes_on_the_results": {"notes": ["in the first cell, the atoms of the sheet's lowest plane lie from 1.68 to 2.40 Å over the contact's top plane, and the barriers are means over places that differ by up to 0.30 eV", "in the second cell, the atoms of the sheet's lowest plane lie from 1.68 to 2.38 Å over the contact's top plane, and the barriers are means over places that differ by up to 0.30 eV", "a bond in the sheet has changed by over 10%, so the barriers only say where the free sheet's edges would lie"]}, "run_times": ["starting structure from the learned potential PET-MAD, 2 runs (132 to 156 atoms): 83 to 117 s each on 16 vCPUs (Intel Xeon).", "r²SCAN+rVV10 relaxation in our DFT code, 2 runs (132 to 156 atoms): 5,129 to 5,620 s each on 60 vCPUs (AMD EPYC).", "r²SCAN+rVV10 single point in our DFT code, 2 runs (132 to 156 atoms): 255 to 306 s each on 60 vCPUs (AMD EPYC).", "r²SCAN+rVV10 single points on the whole and its two parts in our DFT code, 2 runs (132 to 156 atoms): 226 to 318 s each on 60 vCPUs (AMD EPYC)."]}